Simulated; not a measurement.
{"formula": "C7H10CuO10", "space_group": "P-1", "property": "electric field gradients and quadrupole couplings", "method": {"name": "r²SCAN+rVV10", "program": "dft", "known_error": "In our tests on 74 crystals, none a known magnet or with a U, 83 quadrupole couplings lay typically 10% from the measured ones, but small ones can be far off, and in four salts with nearly degenerate d orbitals Fe's Mössbauer splittings were mostly 1.6 to 3 times too large."}, "notes": ["The gradients are for atoms at rest. Vzz is the tensor's principal value of largest size. A coupling is the size of eQVzz/h, for the isotope's tabulated quadrupole moment Q (Stone, IAEA, INDC(NDS)-0833, 2021). A site's number counts its element's sites in the structure's order.", "The gradients are those of the magnetic state, whose order, uneven filling of the orbitals or slight distortion can give a site a gradient or an asymmetry that the structure's symmetry forbids. Where it makes a site's atoms differ, the largest is given. An NQR line leaves out the hyperfine field of that order, which would split it.", "Our tests had no ²H. Where water or a CH₃, NH₃ or NH₄ group turns, a measured coupling is an average, and can be far smaller.", "The remaining notes are on the crystal's structure and ground state.", "r²SCAN binds monovalent Cu in oxides too weakly against divalent Cu and the metal, by about 0.1 eV for each Cu atom in our test against measurement. So it makes Cu₂O unstable against CuO and Cu, though the real one is stable.", "Without a U, the gap in r²SCAN+rVV10 of a compound with moments on an open d shell can be several times too narrow.", "r²SCAN+rVV10 can choose the wrong magnetic order, or give one to a crystal that really has none."], "caution": "Some of these results are doubtful; see the notes after them.", "structure": {"cell": {"a": 4.849, "b": 9.823, "c": 10.321, "alpha": 94.31, "beta": 96.29, "gamma": 97.49}, "sites": [["Cu", "1a", 0, 0, 0], ["Cu", "1f", 0.5, 0, 0.5], ["H", "2i", 0.049, 0.2103, 0.1901], ["H", "2i", 0.0943, 0.0552, 0.6247], ["H", "2i", 0.1574, 0.4524, 0.3759], ["H", "2i", 0.2039, 0.928, 0.691], ["H", "2i", 0.2443, 0.9231, 0.2051], ["H", "2i", 0.2345, 0.5439, 0.9066], ["H", "2i", 0.2327, 0.22, 0.4885], ["H", "2i", 0.2774, 0.7941, 0.8312], ["H", "2i", 0.4091, 0.2127, 0.3673], ["H", "2i", 0.4584, 0.9268, 0.1033], ["C", "2i", 0.1245, 0.7292, 0.3717], ["C", "2i", 0.1935, 0.2684, 0.9263], ["C", "2i", 0.2942, 0.5021, 0.3117], ["C", "2i", 0.3045, 0.6396, 0.3041], ["C", "2i", 0.3684, 0.4953, 0.8452], ["C", "2i", 0.3712, 0.3577, 0.8452], ["C", "2i", 0.4563, 0.4252, 0.2328], ["O", "2i", 0.0241, 0.3227, 0.5492], ["O", "2i", 0.01, 0.3208, 0.9766], ["O", "2i", 0.1275, 0.8514, 0.8185], ["O", "2i", 0.1343, 0.851, 0.3376], ["O", "2i", 0.2215, 0.9843, 0.6154], ["O", "2i", 0.2518, 0.1452, 0.9334], ["O", "2i", 0.3075, 0.9752, 0.133], ["O", "2i", 0.3865, 0.1763, 0.4525], ["O", "2i", 0.443, 0.2955, 0.2291], ["O", "2i", 0.4691, 0.7098, 0.228]], "relaxed_in": "r²SCAN+rVV10", "starting_structure": "a measured one from the Crystallography Open Database"}, "values": {"sites": {"Cu1": {"Vzz_1e21_V_per_m2": -16.1, "asymmetry": 0.06, "Vzz_axis": "at 86° to its shortest bond (to O)", "isotope": "63Cu", "quadrupole_coupling_size_MHz": 85.6, "highest_NQR_line_MHz": 42.8}, "Cu2": {"Vzz_1e21_V_per_m2": -15.9, "asymmetry": 0.01, "Vzz_axis": "at 87° to its shortest bond (to O)", "isotope": "63Cu", "quadrupole_coupling_size_MHz": 84.8, "highest_NQR_line_MHz": 42.4}, "H1": {"Vzz_1e21_V_per_m2": 3.81, "asymmetry": 0.1, "isotope": "2H", "quadrupole_coupling_size_MHz": 0.263, "highest_NQR_line_MHz": 0.204}, "H2": {"Vzz_1e21_V_per_m2": 2.79, "asymmetry": 0.19, "isotope": "2H", "quadrupole_coupling_size_MHz": 0.193, "highest_NQR_line_MHz": 0.154}, "H3": {"Vzz_1e21_V_per_m2": 2.73, "asymmetry": 0.05, "isotope": "2H", "quadrupole_coupling_size_MHz": 0.188, "highest_NQR_line_MHz": 0.144}, "H4": {"Vzz_1e21_V_per_m2": 2.85, "asymmetry": 0.17, "isotope": "2H", "quadrupole_coupling_size_MHz": 0.197, "highest_NQR_line_MHz": 0.156}, "H5": {"Vzz_1e21_V_per_m2": 3.1, "asymmetry": 0.12, "isotope": "2H", "quadrupole_coupling_size_MHz": 0.214, "highest_NQR_line_MHz": 0.167}, "H6": {"Vzz_1e21_V_per_m2": 2.69, "asymmetry": 0.04, "isotope": "2H", "quadrupole_coupling_size_MHz": 0.186, "highest_NQR_line_MHz": 0.141}, "H7": {"Vzz_1e21_V_per_m2": 2.72, "asymmetry": 0.2, "isotope": "2H", "quadrupole_coupling_size_MHz": 0.188, "highest_NQR_line_MHz": 0.15}, "H8": {"Vzz_1e21_V_per_m2": 3.51, "asymmetry": 0.12, "isotope": "2H", "quadrupole_coupling_size_MHz": 0.242, "highest_NQR_line_MHz": 0.189}, "H9": {"Vzz_1e21_V_per_m2": 3.19, "asymmetry": 0.15, "isotope": "2H", "quadrupole_coupling_size_MHz": 0.22, "highest_NQR_line_MHz": 0.174}, "H10": {"Vzz_1e21_V_per_m2": 3.2, "asymmetry": 0.13, "isotope": "2H", "quadrupole_coupling_size_MHz": 0.221, "highest_NQR_line_MHz": 0.173}, "C1": {"Vzz_1e21_V_per_m2": 3.32, "asymmetry": 0.23}, "C2": {"Vzz_1e21_V_per_m2": 3.05, "asymmetry": 0.42}, "C3": {"Vzz_1e21_V_per_m2": 2.64, "asymmetry": 0.23}, "C4": {"Vzz_1e21_V_per_m2": -4.01, "asymmetry": 0.15}, "C5": {"Vzz_1e21_V_per_m2": 2.79, "asymmetry": 0.27}, "C6": {"Vzz_1e21_V_per_m2": -3.91, "asymmetry": 0.18}, "C7": {"Vzz_1e21_V_per_m2": 4.12, "asymmetry": 0.48}, "O1": {"Vzz_1e21_V_per_m2": -12.6, "asymmetry": 0.43, "isotope": "17O", "quadrupole_coupling_size_MHz": 7.8, "highest_NQR_line_MHz": 2.26}, "O2": {"Vzz_1e21_V_per_m2": -14.7, "asymmetry": 0.16, "isotope": "17O", "quadrupole_coupling_size_MHz": 9.1, "highest_NQR_line_MHz": 2.72}, "O3": {"Vzz_1e21_V_per_m2": -12.8, "asymmetry": 0.89, "isotope": "17O", "quadrupole_coupling_size_MHz": 7.95, "highest_NQR_line_MHz": 2.14}, "O4": {"Vzz_1e21_V_per_m2": -11.8, "asymmetry": 0.75, "isotope": "17O", "quadrupole_coupling_size_MHz": 7.32, "highest_NQR_line_MHz": 2.02}, "O5": {"Vzz_1e21_V_per_m2": -14.4, "asymmetry": 0.34, "isotope": "17O", "quadrupole_coupling_size_MHz": 8.9, "highest_NQR_line_MHz": 2.61}, "O6": {"Vzz_1e21_V_per_m2": 10.9, "asymmetry": 0.63, "isotope": "17O", "quadrupole_coupling_size_MHz": 6.73, "highest_NQR_line_MHz": 1.89}, "O7": {"Vzz_1e21_V_per_m2": -12.5, "asymmetry": 0.59, "isotope": "17O", "quadrupole_coupling_size_MHz": 7.73, "highest_NQR_line_MHz": 2.19}, "O8": {"Vzz_1e21_V_per_m2": -14.3, "asymmetry": 0.44, "isotope": "17O", "quadrupole_coupling_size_MHz": 8.87, "highest_NQR_line_MHz": 2.57}, "O9": {"Vzz_1e21_V_per_m2": -13.7, "asymmetry": 0.51, "isotope": "17O", "quadrupole_coupling_size_MHz": 8.49, "highest_NQR_line_MHz": 2.43}, "O10": {"Vzz_1e21_V_per_m2": 14.4, "asymmetry": 0.12, "isotope": "17O", "quadrupole_coupling_size_MHz": 8.92, "highest_NQR_line_MHz": 2.67}}}, "ground_state": {"method": "r²SCAN+rVV10", "program": "dft", "energy_above_hull_meV_per_atom": 136, "magnetic_order": "ferromagnetic", "kind_of_order_is_decided_in_this_method": false}, "notes_on_the_results": {"notes": ["By Löwdin's projections, Cu1's d orbitals hold 9.26 electrons, and dxy + dx²−y² − (dxz + dyz)/2 − dz² is −0.66, with z along the axis of Vzz; Cu2's d orbitals hold 9.22 electrons, and dxy + dx²−y² − (dxz + dyz)/2 − dz² is −0.68, with z along the axis of Vzz. These counts move charge from anions to cations, so they compare only between sites with like neighbours, and to about 0.03 electron. A positive imbalance makes Vzz more positive, but uneven p orbitals, which aren't counted, often outweigh it.", "Where the asymmetry is near 1, Vzz's sign and axis say little.", "The remaining notes are on the crystal's structure and ground state.", "Its volume ends 5% smaller than in the measured structure from which it began. The calculation leaves out thermal and zero-point expansion.", "The magnetic order is undecided, since the lowest states are too close to rank with confidence."]}, "run_times": {"this_property": ["r²SCAN+rVV10 single point with electric field gradients (56 atoms, 96 k-points, spin-polarised): 2.2 min on 16 vCPUs (Intel Xeon).", "r²SCAN+rVV10 single point (56 atoms, 96 k-points, spin-polarised): 3.4 min on 16 vCPUs (Intel Xeon).", "Together these used 91 vCPU-minutes."]}}